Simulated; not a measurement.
{"formula": "BiRhSe", "space_group": "P2_13", "property": "pair of antisites", "of": {"defect": "Bi and Rh on each other's sites", "charge": 0}, "method": {"name": "r²SCAN supercell, relaxed in a fixed cell", "program": "dft", "known_error": "It wasn't checked against measurement; in our tests larger cells changed it by up to 0.52 eV, and may change it by more where the two atoms aren't neighbours or leave their sites."}, "notes": ["Two nearby atoms of unlike elements, from among Bi and Rh, were exchanged in a supercell of 72 atoms that repeats every 11.0 Å, and all atoms were relaxed in the fixed cell.", "Only the neutral defect was calculated, though in a crystal with a gap a charged one may cost less.", "The values leave out spin–orbit coupling.", "The remaining notes are on the crystal's structure and ground state.", "Without spin–orbit coupling, the gap in r²SCAN of a compound of Pb, Bi or Po can be far wider than the real one, as it is in PbTe and Bi₂Te₃.", "With spin–orbit coupling a gap in r²SCAN is usually too narrow, so it needn't be nearer the real one than the gap without."], "structure": {"cell": {"a": 6.34}, "sites": [["Bi", "4a", 0.371, 0.371, 0.371], ["Rh", "4a", 0.0125, 0.0125, 0.0125], ["Se", "4a", 0.622, 0.622, 0.622]], "relaxed_in": "r²SCAN", "starting_structure": "a calculated one from the Materials Project"}, "values": {"energy_to_exchange_two_nearby_atoms_eV": 3.76}, "ground_state": {"method": "r²SCAN", "program": "dft", "energy_above_hull_meV_per_atom": 0, "magnetic_order": "none"}, "notes_on_the_results": {"notes": ["The pair is Bi–Rh (2.70 Å), whose exchange takes 3.76 eV.", "The mean distance to the atoms that were nearest to each site goes from 2.71 to 2.56 Å with Rh on Bi's site (1 Bi, 2 Rh and 1 Se, which end at 2.35 to 2.66 Å) and from 2.63 to 3.05 Å with Bi on Rh's site (1 Rh, 2 Bi and 3 Se, which end at 2.61 to 3.74 Å). Those atoms are each site's nearest before the swap, and needn't be so afterwards. The distances that shorten by 0.4 Å or more, to under 3.6 Å, are 1 Rh–Se from 2.76 to 2.35 Å, 1 Rh–Se from 3.58 to 2.61 Å, 1 Rh–Rh from 4.08 to 3.00 Å, 1 Bi–Rh from 3.88 to 3.08 Å and 1 Bi–Se from 4.17 to 3.42 Å. In all, 1 Rh and 1 Bi move by 1.1 Å.", "The crystal's gap in r²SCAN is 0.44 eV, and the swap leaves 2.0 electrons in it, about 0.2 eV above the valence band.", "A learned potential (PET-OMat) gave DFT its first guess, and found no other low minimum by pushing the atoms around this pair, leaving aside any in which it goes back."]}, "run_times": {"this_property": ["The learned potential PET-OMat, relaxations of a supercell with an antisite pair (72 atoms, 1 defect position): 37 s on 16 vCPUs (Intel Xeon).", "r²SCAN relaxation in a fixed cell, 2 runs (72 atoms, 9 k-points): 90 s (4 steps) and 1.9 min (7 steps) on 16 vCPUs (Intel Xeon).", "r²SCAN single point, 3 runs (72 atoms): from 2.5 min (9 k-points, spin-polarised) to 3.2 min (30 k-points) on 16 vCPUs (Intel Xeon), summing to 8.8 min.", "r²SCAN single point, 2 runs (12 atoms): 26 s (54 k-points) and 52 s (180 k-points) on 4 vCPUs (Intel Xeon).", "Together these used 3.5 vCPU-hours.", "Its runs, timed or not, include those on the perfect crystal."]}}